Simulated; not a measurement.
{"subject": "Diffusion of one W adatom on Ru(0001) with a quarter monolayer of Cl", "series": ["Adatoms on Ru(0001) with a quarter monolayer of Cl, in which the adatom changes", "W adatoms on Ru(0001), with a quarter monolayer of an adsorbate, in which the adsorbate changes"], "substrate": "The cell has Ru₆₄Cl₄ and one adatom, in 10.79 × 10.79 Å at 60°, and is 23.5 Å high. It was cut from the hcp crystal (a = 2.697 Å in r²SCAN+rVV10, and r²SCAN+rVV10's c/a of 1.577), with close-packed rows along x, and its lowest 32 atoms are held. The added element's arrangement is a chosen model, p(2×2) and begun in the hcp hollows, and wasn't compared with others, such as mixed, clustered or misfitted ones. The clean slab was relaxed in each semilocal method, also from one random shake, which found nothing lower by over 0.02 eV. The lowest site's slab was also relaxed without its adatom. It ended under that clean slab, by 0.18 eV in r²SCAN+rVV10 (with atoms moved by up to 1.6 Å), 0.23 eV in PBEsol (with atoms moved by up to 1.6 Å) and 0.17 eV in RPBE (with atoms moved by up to 1.6 Å). So there adsorption energies count from that reconstructed layer, which this cell's size may select, and whose arrangement the site may or may not share. The clean surface's other values, the changes from it and the names of places are of the first structure. No other reconstruction was tried, whatever the real face does.", "method": {"r²SCAN+rVV10": "Plane-wave PAW in the DFT code, with a cutoff of 450 eV (the middle of a smooth one), 3 × 3 k-points centred on Γ, Gaussian smearing of 0.15 eV extrapolated to zero, and a dipole correction. Sites and saddles were run without spin, unless a test of each found a lower magnetic state. Each site and saddle is converged to 0.03 eV/Å on DFT's own forces, and each saddle's DFT curvature along its path is negative or nearly zero, unless a doubt says otherwise. Forces had an SCF tolerance of 1e-6 eV an atom, which is looser than the default. Each energy had the default, and the program's search for lower electronic states. In a magnetic slab that search keeps the order of the slab's moments.", "PBEsol": "Converged in the same way at its own lattice constant (-0.2%), with a cutoff of 420 eV. Its points began at r²SCAN+rVV10's, and it had no search of its own for other sites or paths.", "RPBE": "Converged in the same way at its own lattice constant (+1.4%), with a cutoff of 420 eV. r²SCAN+rVV10's points didn't give its barriers, so it had a search of its own, from those paths.", "search": "The learned potential PET-MAD-S v1.6.0 and then PET-OMAD-S v1.0.0, corrected to this case's 33 r²SCAN+rVV10 points, proposed the structures. From 10 unlike places it found 2 sites and traced 3 paths between sites. Exchange with the surface's atoms isn't covered. Every energy here is DFT's, but which sites a saddle joins, and the stability of each point in other directions, rest on that corrected potential.", "left_out": "The energies have no zero-point or thermal part, and no spin–orbit coupling. The cell is neutral, and the surface has no defects but those named."}, "known_errors": ["No measurement on a strained, capped, alloyed or partly covered metal was compared. Against 87 measured barriers on flat faces, mostly of metals, r²SCAN+rVV10's median error is 26% (0.08 eV), more often too high than too low, which misses our mark of 20%. Between cases that share an adatom or a substrate and differ by over 0.1 eV, it has the right order in 169 of 186 pairs, with a mean error of 47% of the mean difference. The measurements have errors too, and those of different laboratories sometimes differ severalfold. On the 67 that all three have, the median errors are 25% in r²SCAN+rVV10, 26% in PBEsol and 19% in RPBE.", "Against 26 measured adsorption energies of metal atoms, nearly all on metals, r²SCAN+rVV10's median error is 26% (0.53 eV; always guessing the measured median gives 15%), and it binds too strongly in 21. That misses our mark of 10%.", "A harder search from other starts, begun on another potential, was made for 24 random cases of this sort. It changed none of 31 barriers by over 0.03 eV, and 2 more had a value in only one of the searches. Rearranged structures are only met by chance, and it met one over 0.1 eV below the usual search's lowest in 1 of those cases. In one its lowest site was 1.6 eV (20%) higher.", "In 15 random cases on flat metals, two more layers with a finer k-mesh and more vacuum changed barriers by a mean of 0.01 eV (2% of their mean size) and at most 0.03 eV, and adsorption energies by a mean of 0.04 eV (1% or less of their mean size) and at most 0.14 eV. In 1 case the larger cell gave no barrier. In one more the two cells' lowest sites were unlike structures, 2.8 eV apart.", "In 11 random cases on flat metals, a wider cell changed barriers by a mean of 0.01 eV (3% of their mean size) and at most 0.07 eV, and adsorption energies by a mean of 0.04 eV (1% of their mean size) and at most 0.11 eV. In one more the two cells' lowest sites were unlike structures, 1.1 eV apart."], "meanings": "An adsorption energy is from the clean slab and the free atom, and is negative where the atom binds. A barrier for hopping is the highest saddle on the lowest route that was found from the adatom's lowest site to a copy of it, less that site's energy. A structure counts as rearranged, and not as a site, if an atom of the slab has left its place, or if the adatom lies over 2 Å below where it would touch the slab from above (by covalent radii). The capping Cl isn't counted in that height, so a site may lie between the caps or under them. At a site the Cl may have moved to the next hollow, but not off the slab.", "doubts": ["Some of these results are doubtful; see the notes after them."], "energies_eV": {"barrier for hopping, in the easiest direction": {"r²SCAN+rVV10": 1.103, "PBEsol": 1.034}, "adsorption energy": {"r²SCAN+rVV10": -6.979, "PBEsol": -7.637}, "adsorption energy in the rearranged structure": {"r²SCAN+rVV10": -7.005}}, "not_found": ["RPBE has no barrier for hopping in the easiest direction, as the paths that were tried lead down into a rearranged structure.", "The adsorption energy isn't given in RPBE. Near r²SCAN+rVV10's site it converged to -6.72 eV, in a structure that its search didn't count as a site, and the lowest one that it did count has -4.99 eV."], "agreement_between_methods": ["The barrier for hopping spans 0.069 eV among these 2 methods, or 6% of their mean size.", "The adsorption energy spans 0.658 eV among these 2 methods, or 9% of their mean size.", "They agree on the sign of each energy that more than one of them gives."], "rates_per_second": {"about": "At 25, 100, 250 and 400 °C, for crossing one copy of that saddle from the site that its barrier counts from, by transition-state theory with no tunnelling or recrossing. The prefactors haven't been checked against measurements, and an error of 0.1 eV in a barrier changes a rate 49-fold at 25 °C and 5.6-fold at 400 °C.", "hopping, in the easiest direction": {"prefactor": "6.2e12, 7.8e12, 1.1e13, 1.4e13 (assumed to be kT/h, so these rates may be tenfold off or more)", "r²SCAN+rVV10": "1.4e-6, 9.9e-3, 2.6e2, 7.7e4", "PBEsol": "2.1e-5, 8.4e-2, 1.2e3, 2.5e5", "fastest_over_slowest": "15, 8.5, 4.6, 3.3"}}, "routes_in_r²SCAN+rVV10": {"barrier for hopping, in the easiest direction": "Routes of this height span the whole plane. On the corrected potential one of them has 4 moves, of 1.2, 2.7, 1.2 and 1.5 Å, and advances by (-2.7, -4.7) Å. At its highest saddle it is mostly the surface's atoms that move."}, "sites_and_saddles_in_r²SCAN+rVV10": {"lowest site": {"nearest_neighbours_A": "1 Ru at 2.29, 2 Cl at 2.32, 1 Ru at 2.32", "height_over_the_clean_slab's_outermost_atom_A": -0.08, "most_displaced_atom_of_the_slab": "Cl, by 1.78 Å, with its neighbours 1 W at 2.32, 1 Ru at 2.59 Å", "adatom's_Bader_charge_e": 1.16, "adatom's_Hirshfeld_moment_muB": 0.0, "atoms_around_the_adatom_A": "W 0.00 0.00 0.00; Ru 1.42 -0.07 -1.80; Cl -0.04 2.18 0.79; Cl 0.06 -2.17 0.82; Ru -1.48 -0.11 -1.79; Ru 0.00 2.33 -1.79; Ru -0.02 -2.44 -1.81; Ru 0.01 0.70 -3.94; Ru 2.71 2.27 -1.89; Ru -2.73 2.27 -1.87; Ru 2.72 -2.39 -1.86; Ru -2.71 -2.42 -1.87"}, "saddle of the hop": {"energy_over_the_lowest_site_eV": 1.103, "nearest_neighbours_A": "1 Cl at 2.26, 2 Ru at 2.37, 2 Cl at 2.55, 1 Ru at 2.76", "height_over_the_clean_slab's_outermost_atom_A": -0.01, "most_displaced_atom_of_the_slab": "Cl, by 1.95 Å, with its neighbours 1 Ru at 2.50, 1 W at 2.55, 1 Ru at 2.79 Å", "adatom's_Bader_charge_e": 1.33, "adatom's_Hirshfeld_moment_muB": 0.0, "adatom's_rough_share_of_the_motion_along_the_path": 0.05, "atoms_around_the_adatom_A": "W 0.00 0.00 0.00; Cl -1.43 -0.83 1.54; Ru -1.03 1.02 -1.87; Ru 0.37 -1.40 -1.88; Cl 0.89 2.37 0.35; Cl 2.49 -0.42 0.36; Ru 1.72 0.99 -1.92; Ru -2.38 -1.37 -1.91; Ru 0.37 3.33 -1.90; Ru 3.07 -1.34 -1.90; Ru -0.98 -0.57 -4.00"}, "rearranged structure": {"energy_over_the_lowest_site_eV": -0.026, "nearest_neighbours_A": "1 Ru at 2.30, 2 Cl at 2.32, 1 Ru at 2.32", "height_over_the_clean_slab's_outermost_atom_A": -0.09, "most_displaced_atom_of_the_slab": "Cl, by 3.17 Å, with its neighbours 1 W at 2.32, 1 Ru at 2.59 Å", "adatom's_Bader_charge_e": 1.17, "adatom's_Hirshfeld_moment_muB": 0.0, "atoms_around_the_adatom_A": "W 0.00 0.00 0.00; Ru 0.66 1.28 -1.79; Cl 1.90 -1.06 0.79; Cl -1.86 1.08 0.87; Ru -0.79 -1.26 -1.78; Ru 2.01 -1.18 -1.80; Ru -2.09 1.20 -1.80; Ru 0.65 -0.38 -3.94; Ru -0.70 3.50 -1.89; Ru 3.37 1.20 -1.88; Ru 0.64 -3.52 -1.88; Ru -3.39 -1.16 -1.89"}}, "in_the_other_searches": {"RPBE": {"lowest site": {"nearest_neighbours_A": "3 Ru at 2.36", "size_of_the_adatom's_moment_muB": 0.0}}}, "clean_surface": {"work_function_eV": {"r²SCAN+rVV10": 4.89, "PBEsol": 4.73, "RPBE": 4.76}, "largest_Hirshfeld_moment_of_an_atom_muB": {"r²SCAN+rVV10": 0.2, "PBEsol": 0.0, "RPBE": 0.0}}, "free_atom": {"moment_muB": {"r²SCAN+rVV10": 6.0, "PBEsol": 6.0, "RPBE": 6.0}, "note": "Each is that method's lowest state, while the real atom has 4 unpaired electrons (by ASE's table)."}, "notes_on_the_results": {"doubts": ["The search met a structure in which the atom has gone beneath the surface, or displaced or reacted with its atoms, and which is 0.03 eV lower in r²SCAN+rVV10 and 2.04 eV lower in RPBE. So any barriers are those of a metastable adatom, and the barrier to that structure, which wasn't calculated, may be lower.", "At the saddle of the hop one Ru–Cl bond has gone from 2.48 to 3.62 Å, with that Cl 2.26 Å from the adatom. So that barrier is of a move that breaks or stretches such a bond, and only the corrected potential says that it's remade afterwards.", "The clean slab is magnetic in r²SCAN+rVV10 (up to 0.20 μB on an atom), but not in PBEsol and RPBE. That magnetism may be an error of the functional, which its values then carry."]}, "run_times": ["r²SCAN+rVV10 relaxation of a bulk metal in the DFT code (2 atoms): 12 s on 8 vCPUs (AMD EPYC).", "r²SCAN+rVV10 relaxation of a clean slab (68 atoms): 902 s on 16 vCPUs (AMD EPYC).", "search for sites and paths on the learned potential PET-MAD-S v1.6.0 (69 atoms): 1,411 s on 8 vCPUs (AMD EPYC).", "r²SCAN+rVV10 single points that steer the search in the DFT code, 7 runs (69 atoms): 87 to 408 s each on 16 vCPUs (AMD EPYC, AMD EPYC 9755, Intel Xeon).", "search for sites and paths on the learned potential PET-OMAD-S v1.0.0, corrected to the DFT points so far, 7 runs (69 atoms): 209 to 5,066 s each on 8 vCPUs (AMD EPYC, Intel Xeon).", "r²SCAN+rVV10 points that settle a minimum, and its search for lower states, in the DFT code, 3 runs (69 atoms): 882 to 2,841 s each on 16 vCPUs (AMD EPYC, Intel Xeon).", "r²SCAN+rVV10 points that settle a saddle, and its search for lower states, in the DFT code, 3 runs (69 atoms): 132 to 1,939 s each on 16 vCPUs (AMD EPYC, Intel Xeon).", "r²SCAN+rVV10 single point of a clean slab, with the search for lower states, in the DFT code (68 atoms): 966 s on 16 vCPUs (AMD EPYC).", "r²SCAN+rVV10 states of a free atom in the DFT code (1 atoms): 31 s on 8 vCPUs (AMD EPYC).", "PBEsol relaxation of a bulk metal in the DFT code (2 atoms): 8 s on 8 vCPUs (AMD EPYC).", "PBEsol relaxation of a clean slab, 2 runs (68 atoms): 28 to 313 s each on 16 vCPUs (Intel Xeon).", "PBEsol single point of a clean slab, with the search for lower states, in the DFT code (68 atoms): 631 s on 16 vCPUs (Intel Xeon).", "PBEsol states of a free atom in the DFT code (1 atoms): 13 s on 8 vCPUs (AMD EPYC).", "PBEsol points that settle a minimum, and its search for lower states, in the DFT code (69 atoms): 316 s on 16 vCPUs (AMD EPYC).", "PBEsol points that settle a saddle, and its search for lower states, in the DFT code, 2 runs (69 atoms): 506 to 1,530 s each on 16 vCPUs (Intel Xeon).", "RPBE relaxation of a bulk metal in the DFT code (2 atoms): 8 s on 8 vCPUs (AMD EPYC).", "RPBE relaxation of a clean slab, 2 runs (68 atoms): 29 to 333 s each on 16 vCPUs (Intel Xeon).", "RPBE single point of a clean slab, with the search for lower states, in the DFT code (68 atoms): 329 s on 16 vCPUs (Intel Xeon 6975P-C).", "RPBE states of a free atom in the DFT code (1 atoms): 13 s on 8 vCPUs (AMD EPYC).", "RPBE points that settle a minimum, and its search for lower states, in the DFT code, 4 runs (69 atoms): 476 to 619 s each on 16 vCPUs (Intel Xeon, Intel Xeon 6975P-C).", "RPBE points that settle a saddle, and its search for lower states, in the DFT code, 3 runs (69 atoms): 481 to 545 s each on 16 vCPUs (Intel Xeon, Intel Xeon 6975P-C).", "RPBE single points that steer the search in the DFT code, 2 runs (69 atoms): 43 to 48 s each on 16 vCPUs (AMD EPYC).", "search for sites and paths on the learned potential PET-OMAD-S v1.0.0, corrected to the DFT points so far (69 atoms): 179 s on 16 vCPUs (AMD EPYC).", "r²SCAN+rVV10 relaxation of a clean slab (68 atoms): 24 s on one H100.", "r²SCAN+rVV10 single point of a clean slab, with the search for lower states, in the DFT code (68 atoms): 48 s on one H100.", "PBEsol relaxation of a clean slab (68 atoms): 14 s on one H100.", "PBEsol single point of a clean slab, with the search for lower states, in the DFT code (68 atoms): 18 s on one H100.", "RPBE relaxation of a clean slab (68 atoms): 12 s on one H100.", "RPBE single point of a clean slab, with the search for lower states, in the DFT code (68 atoms): 22 s on one H100."]}